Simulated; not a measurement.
{"formula": "TlSr3RhO6", "space_group": "R-3c", "property": "spin–orbit splittings at the band edges", "method": {"name": "r²SCAN with spin–orbit coupling", "program": "dft", "known_error": "In our tests on 11 semiconductors with no atom heavier than tellurium, r²SCAN's split-off energies were typically 5% under the measured ones (in Carrier and Wei, arXiv:cond-mat/0403409), while its gaps are usually too narrow, and its spin splittings have had only one test against measurement (Sakano et al., arXiv:1205.3005)."}, "notes": ["The bands, and so the gap, were made self-consistent with spin–orbit coupling, with no atom moved.", "The crystal has an inversion, which with time reversal keeps every level twofold, so no band's spins are split.", "Coordinates of k are in the reciprocal axes of the conventional cell."], "caution": "The crystal's structure or ground state is in some doubt; see the notes after the results.", "structure": {"cell": {"a": 9.594, "c": 11.82}, "sites": [["Tl", "6a", 0, 0, 0.25], ["Sr", "18e", 0.3675, 0, 0.25], ["Rh", "6b", 0, 0, 0], ["O", "36f", 0.0206, 0.1774, 0.3917]], "relaxed_in": "r²SCAN", "starting_structure": "a guess, made by putting other elements into another crystal's structure, and relaxing or resizing it with learned potentials"}, "values": {"r²SCAN_gap_without_the_coupling_eV": 0.89, "r²SCAN_gap_with_the_coupling_eV": 0.88, "valence_top_at": "zone-boundary point k = (0, 0.5, 1)", "conduction_bottom_at": "Γ", "valence_spin_splitting_meV": 0, "valence_spin_splitting_coefficient_α_eV_Å": 0, "conduction_spin_splitting_meV": 0, "conduction_spin_splitting_coefficient_α_eV_Å": 0}, "ground_state": {"method": "r²SCAN", "program": "dft", "energy_above_hull_meV_per_atom": 0, "magnetic_order": "none"}, "notes_on_the_results": {"notes": ["Without the coupling, neither edge is a threefold level that lies clear of the other bands, so no split-off energy is given.", "The remaining notes are on the crystal's structure and ground state.", "In our tests on compounds of Rh, Ir, Pd, Pt or Au with oxygen or a halogen, so narrow a gap in r²SCAN was typically 45 to 65% narrower than HSE06's, which may itself be too wide."]}, "run_times": {"this_property": ["r²SCAN+SOC single point with band energies (22 atoms, 54 k-points, with a search for the band edges over many further k-points): 25 s on 16 vCPUs (Intel Xeon)."]}}